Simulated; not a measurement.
{"formula": "Pd6Cu5Si", "space_group": "Cmmm", "property": "electric field gradients and quadrupole couplings", "method": {"name": "r²SCAN", "program": "our DFT code", "known_error": "In our tests on 74 crystals, 83 quadrupole couplings of various elements lay typically 10% from the measured ones, and within 25% four times in five, though small ones can be far off."}, "notes": ["The gradients are for atoms at rest. Vzz is the tensor's principal value of largest size. A coupling is the size of eQVzz/h, for the isotope's tabulated quadrupole moment Q (Stone, IAEA, INDC(NDS)-0833, 2021). A site's number counts its element's sites in the structure's order."], "caution": "Some of these results are doubtful; see the notes after them.", "values": {"sites": {"Pd1": {"Vzz_1e21_V_per_m2": -3.42, "asymmetry": 0.56, "isotope": "105Pd", "quadrupole_coupling_size_MHz": 54.5, "highest_NQR_line_MHz": 15.5}, "Pd2": {"Vzz_1e21_V_per_m2": 3.67, "asymmetry": 0.17, "isotope": "105Pd", "quadrupole_coupling_size_MHz": 58.6, "highest_NQR_line_MHz": 17.5}, "Cu1": {"Vzz_1e21_V_per_m2": -1.6, "asymmetry": 0.81, "Vzz_axis": "along b", "isotope": "63Cu", "quadrupole_coupling_size_MHz": 8.49, "highest_NQR_line_MHz": 4.69}, "Cu2": {"Vzz_1e21_V_per_m2": -0.51, "asymmetry": 0.82, "Vzz_axis": "along a", "isotope": "63Cu", "quadrupole_coupling_size_MHz": 2.71, "highest_NQR_line_MHz": 1.5}, "Cu3": {"Vzz_1e21_V_per_m2": -0.67, "asymmetry": 0.88, "Vzz_axis": "along c", "isotope": "63Cu", "quadrupole_coupling_size_MHz": 3.58, "highest_NQR_line_MHz": 2.01}, "Si": {"Vzz_1e21_V_per_m2": -0.76, "asymmetry": 0.73}}}, "structure": {"cell": {"a": 4.217, "b": 12.632, "c": 5.934}, "sites": [["Pd", "4k", 0, 0, 0.262], ["Pd", "8n", 0, 0.3406, 0.2552], ["Cu", "2b", 0.5, 0, 0], ["Cu", "4i", 0, 0.1701, 0], ["Cu", "4j", 0, 0.1744, 0.5], ["Si", "2c", 0.5, 0, 0.5]], "relaxed_in": "r²SCAN", "starting_structure": "a calculated one from the Alexandria database"}, "ground_state": {"method": "r²SCAN", "program": "our DFT code", "energy_above_hull_meV_per_atom": 0, "magnetic_order": "none"}, "notes_on_the_results": {"notes": ["At Cu2, a coarser mesh of k-points changes the gradient by 7%.", "At Cu3, a coarser mesh of k-points changes the gradient by 8%.", "By Löwdin's projections, Cu1's d orbitals hold 9.78 electrons, and dxy + dx²−y² − (dxz + dyz)/2 − dz² is 0.00, with z along the axis of Vzz; Cu2's d orbitals hold 9.80 electrons, and dxy + dx²−y² − (dxz + dyz)/2 − dz² is 0.00, with z along the axis of Vzz; Cu3's d orbitals hold 9.79 electrons, and dxy + dx²−y² − (dxz + dyz)/2 − dz² is −0.01, with z along the axis of Vzz. These counts move charge from anions to cations, so they compare only between sites with like neighbours, and to about 0.03 electron. A positive imbalance makes Vzz more positive, but uneven p orbitals, which aren't counted, often outweigh it.", "The gradient at Pd1 and Pd2 is what is left of large parts that cancel. In our repeats of gradients over 0.3 × 10²¹ V/m² that passed our other checks, our DFT code's and VASP's sizes differed by over a quarter at 3 of 36 sites of Pd and 12 of 55 of Pt.", "At Pd1, Pd2 and Si, a coarser mesh of k-points may change the gradient by up to a quarter, or by 0.04 × 10²¹ V/m² where it is small.", "Where the asymmetry is near 1, Vzz's sign and axis say little."]}, "run_times": {"this_property": ["Our DFT code, r²SCAN single point with electric field gradients (12 atoms, 1,200 k-points): 31 s on 16 vCPUs (AMD EPYC).", "Our DFT code, r²SCAN single point with electric field gradients (12 atoms, 540 k-points): 46 s on 4 vCPUs (AMD EPYC).", "Our DFT code, r²SCAN single point (12 atoms, 540 k-points): 69 s on 4 vCPUs (Intel Xeon).", "Together these used 16 vCPU-minutes."]}}